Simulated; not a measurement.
{"formula": "Rb2Cu2MnS4", "space_group": "P4_2/mcm", "property": "relaxed structure and formation energy", "method": {"name": "r²SCAN", "program": "dft", "known_error": "On magnetic metals in our tests, it missed measured formation enthalpies by 0.08 eV per atom and volumes by 2% on average. Its competing phases and elements may have used any of our builds. Put on one zero, their energies agreed within 0.13 meV per atom in nine of ten, but about one magnetic run in fifty ended in another state."}, "notes": ["A learned potential took the relaxation's first steps, and DFT finished it. No distortion of lower symmetry was looked for, except any that an order of spins or orbitals brings, so the crystal may be unstable against one.", "The hull is built from a list of measured and predicted phases of these elements, in the same method. Most of those were relaxed by a learned potential and then loosely by DFT, which in a few left the potential's cell as it was.", "In our tests the cohesive energies of 22 transition metals missed by 0.4 eV per atom on average, and a compound carries its elements' errors in proportion.", "The states at the Fermi level are averaged over about 0.1 eV.", "The formation energy is relative to bcc Rb, fcc Cu, antiferromagnetic δ-Mn (lower in r²SCAN than its usual form) and orthorhombic S₈.", "Our list of phases has no other structure of this formula, so none was compared.", "r²SCAN can give a metal moments that are too large, or that the real one lacks, and can choose the wrong order."], "caution": "Some of these results are doubtful; see the notes after them.", "structure": {"cell": {"a": 5.569, "c": 13.078}, "sites": [["Rb", "4i", 0.2572, 0.2572, 0], ["Cu", "4e", 0, 0.5, 0.25], ["Mn", "2b", 0, 0, 0.25], ["S", "8o", 0.2385, 0.2385, 0.3445]], "relaxed_in": "r²SCAN", "before_relaxation": {"source": "a guess, made by putting other elements into another crystal's structure, and relaxing or resizing it with learned potentials", "space_group": "P4_2/mcm", "cell": {"a": 5.581, "c": 13.251}, "sites": [["Rb", "4i", 0.2572, 0.2572, 0], ["Cu", "4e", 0, 0.5, 0.25], ["Mn", "2b", 0, 0, 0.25], ["S", "8o", 0.2389, 0.2389, 0.3433]]}}, "values": {"formation_energy_eV_per_atom": -0.903, "energy_above_hull_meV_per_atom": 15, "cohesive_energy_eV_per_atom": 3.61, "band_gap_eV": 0.0, "states_at_fermi_level_per_eV_per_atom": 0.47, "unenhanced_sommerfeld_coefficient_mJ_per_K2_per_mol_of_atoms": 1.11, "density_g_per_cm3": 3.94, "volume_Å3_per_atom": 22.54, "magnetic_order": "ferromagnetic", "kind_of_order_is_decided_in_this_method": true, "net_moment_μB_per_formula_unit": 3.0, "dimensions_of_bonding": 3, "is_polar": false, "nearest_neighbours_Å": {"Mn–S": 2.25, "Cu–S": 2.33, "Rb–S": 3.43}, "neighbours": {"Rb": "8 S (4 at 3.43 and 4 at 3.47 Å) [RbS₈ cube]", "Cu": "4 S at 2.33 Å and 2 Mn at 2.78 Å [CuS₄ tetrahedron, angles 102 to 116°]", "Mn": "4 S at 2.25 Å and 4 Cu at 2.78 Å [MnS₄ tetrahedron]", "S": "1 Mn at 2.25 Å, 2 Cu at 2.33 Å and 4 Rb (2 at 3.43 and 2 at 3.47 Å)"}, "shortest_distances_of_other_pairs_Å": {"Rb–Cu": 3.82, "Rb–Rb": 3.83, "Rb–Mn": 3.85, "Cu–Cu": 3.94}, "lowest_mixture_of_other_formulas": [{"formula": "RbCu2S2", "space_group": "I4/mmm", "share_of_atoms": 0.37, "formation_energy_eV_per_atom": -0.7, "structure_is_by_analogy": true}, {"formula": "Rb2Mn3S4", "space_group": "Ibam", "share_of_atoms": 0.333, "formation_energy_eV_per_atom": -1.313, "structure_is_from": "the Materials Project"}, {"formula": "RbCu3S3", "space_group": "Pm-3n", "share_of_atoms": 0.173, "formation_energy_eV_per_atom": -0.599, "structure_is_from": "Alexandria"}, {"formula": "Rb2S3", "space_group": "Cmc2_1", "share_of_atoms": 0.123, "formation_energy_eV_per_atom": -0.955, "structure_is_from": "the Materials Project"}], "energy_above_that_mixture_meV_per_atom": 15}, "notes_on_the_results": {"notes": ["Through its 4 S, Cu shares edges with 2 Mn, and corners with 4 Cu (Cu–S–Cu 116°). Through its 4 S, Mn shares edges with 4 Cu. That count leaves out Rb.", "The relaxed crystal is itself among the listed phases, one built by analogy with a form of Rb₂Cu₂TiS₄.", "The Mn ions lie on a symmetry axis and, by a rough count from the net moment, may have their d level partly filled. Uniform strains that split it led to no clearly lower state, but no run started from a Jahn–Teller distortion that alternates from ion to ion. So r²SCAN could have missed a gap that needs such a distortion, or an order of the orbitals or charges."]}, "run_times": {"relaxation_and_ground_state": ["The learned potential PET-OMat, first guess at the structure, which DFT may not use (18 atoms): 8 s on 4 vCPUs (AMD EPYC).", "r²SCAN single point, 2 runs (18 atoms, spin-polarised): 39 s (32 k-points) and 39 s (64 k-points, light settings) on 4 vCPUs (Intel Xeon).", "r²SCAN single point, 17 runs (spin-polarised): from 11 s (18 atoms, 100 k-points, light settings) to 83 s (36 atoms, 64 k-points, light settings) on 16 vCPUs, summing to 9.4 min.", "r²SCAN relaxation (18 atoms, 100 k-points, spin-polarised, 5 steps): 14 s on 16 vCPUs (AMD EPYC).", "r²SCAN single point with band energies, 2 runs (18 atoms, 256 k-points, spin-polarised): 31 s (bands at 13 k-points) and 48 s (bands at 72 k-points) on 16 vCPUs (Intel Xeon).", "Together these used 3.0 vCPU-hours."]}}